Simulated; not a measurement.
{"formula": "Sc6AlTe2", "space_group": "P-62m", "property": "electric field gradients and quadrupole couplings", "method": {"name": "r²SCAN", "program": "dft", "known_error": "In our tests on 74 crystals, none a known magnet or with a U, 83 quadrupole couplings lay typically 10% from the measured ones, but small ones can be far off, and in four salts with nearly degenerate d orbitals Fe's Mössbauer splittings were mostly 1.6 to 3 times too large."}, "notes": ["The gradients are for atoms at rest. Vzz is the tensor's principal value of largest size. A coupling is the size of eQVzz/h, for the isotope's tabulated quadrupole moment Q (Stone, IAEA, INDC(NDS)-0833, 2021). A site's number counts its element's sites in the structure's order.", "Spin–orbit coupling is left out, which can move the gradients at and beside Te. In our tests it moved some heavy elements' by next to nothing, and Bi's in Bi₂Se₃ by over half.", "The gradients are those of the magnetic state, whose order, uneven filling of the orbitals or slight distortion can give a site a gradient or an asymmetry that the structure's symmetry forbids. Where it makes a site's atoms differ, the largest is given. An NQR line leaves out the hyperfine field of that order, which would split it."], "caution": "Some of these results are doubtful; see the notes after them.", "values": {"sites": {"Sc1": {"Vzz_1e21_V_per_m2": -3.93, "asymmetry": 0.28, "isotope": "45Sc", "quadrupole_coupling_size_MHz": 20.9, "highest_NQR_line_MHz": 4.44}, "Sc2": {"Vzz_1e21_V_per_m2": 1.32, "asymmetry": 0.15, "isotope": "45Sc", "quadrupole_coupling_size_MHz": 7.01, "highest_NQR_line_MHz": 1.5}, "Al": {"Vzz_1e21_V_per_m2": -2.15, "asymmetry": 0.0, "Vzz_axis": "along c", "isotope": "27Al", "quadrupole_coupling_size_MHz": 7.61, "highest_NQR_line_MHz": 2.28}, "Te": {"Vzz_1e21_V_per_m2": -2.47, "asymmetry": 0.0}}}, "structure": {"cell": {"a": 7.681, "c": 4.033}, "sites": [["Sc", "3f", 0.3946, 0, 0], ["Sc", "3g", 0.7551, 0, 0.5], ["Al", "1a", 0, 0, 0], ["Te", "2d", "1/3", "2/3", 0.5]], "relaxed_in": "r²SCAN", "starting_structure": "a calculated one from the Alexandria database"}, "ground_state": {"method": "r²SCAN", "program": "dft", "energy_above_hull_meV_per_atom": 20, "magnetic_order": "ferromagnetic", "kind_of_order_is_decided_in_this_method": false}, "notes_on_the_results": {"notes": ["By Löwdin's projections, Al's p orbital along the axis of Vzz holds 0.98 electrons, and the two across it 1.00 each on average. These counts move charge from anions to cations, so they compare only between sites with like neighbours, and to about 0.03 electron. In our tests an imbalance of under 0.2 electron followed the gradient poorly.", "At Sc1, Sc2 and Te, a coarser mesh of k-points may change the gradient by up to a quarter, or by 0.04 × 10²¹ V/m² where it is small.", "The remaining notes are on the crystal's structure and ground state.", "The magnetic order is undecided, since the lowest states are too close to rank with confidence. DFT often gives a metal weak moments that the real one lacks, so this one's may not be real."]}, "run_times": {"this_property": ["r²SCAN single point with electric field gradients, 2 runs (9 atoms, spin-polarised): 74 s (1,296 k-points) and 83 s (2,420 k-points) on 16 vCPUs (AMD EPYC).", "r²SCAN single point (9 atoms, 576 k-points, spin-polarised): 2.0 min on 4 vCPUs (AMD EPYC).", "Together these used 50 vCPU-minutes."]}}